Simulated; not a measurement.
{"formula": "Na3AuIn3O8", "space_group": "C2/m", "property": "effective masses", "method": {"name": "r²SCAN without spin–orbit coupling or phonons, as the bare bands' conductivity masses, averaged over each edge's carriers at 300 K", "program": "The DFT code and BoltzTraP2 26.3.1", "known_error": "We have no test on magnets or on bands as narrow as its holes', whose masses depend strongly on the functional, and whose real carriers often hop as small polarons."}, "notes": ["A carrier's mass is the harmonic mean over directions.", "The distance to the next band is the least at one k-point, among the states within 0.1 eV of the edge.", "The masses are averaged over magnetic domains.", "Spin–orbit coupling on its heavy atoms can change the masses markedly.", "The moments are held in their order, which a real crystal may have lost at 300 K. Another order, even of nearly the same energy, can halve or double a heavy mass.", "The remaining notes are on the crystal's structure and ground state.", "r²SCAN can choose the wrong magnetic order, or give one to a crystal that really has none."], "caution": "Some of these results are doubtful; see the notes after them.", "structure": {"cell": {"a": 11.325, "b": 6.407, "c": 6.569, "beta": 124.22}, "sites": [["Na", "2a", 0, 0, 0], ["Na", "4e", 0.25, 0.25, 0], ["Au", "2c", 0, 0, 0.5], ["In", "2d", 0, 0.5, 0.5], ["In", "4f", 0.25, 0.25, 0.5], ["O", "4i", 0.2477, 0, 0.7192], ["O", "4i", 0.2661, 0, 0.288], ["O", "8j", 0.0123, 0.2315, 0.3011]], "relaxed_in": "r²SCAN", "starting_structure": "a calculated one from the Alexandria database"}, "values": {"electron_mass_mₑ": 1.2, "electron_masses_by_direction_mₑ": {"at 15° from a": 0.7, "along b": 1.6, "at 15° from the normal to the ab plane": 2.2}, "electron_density_of_states_mass_mₑ": 1.3, "effective_density_of_conduction_states_at_300_K_per_cm3": 3.5e+19, "distance_to_the_next_conduction_band_of_its_spin_eV": 0.73, "hole_mass_mₑ": 4.5, "hole_masses_by_direction_mₑ": {"at 4° from a": 2.1, "along b": 6.6, "at 4° from the normal to the ab plane": 35}, "hole_density_of_states_mass_mₑ": 7.9, "effective_density_of_valence_states_at_300_K_per_cm3": 5.6e+20, "distance_to_the_next_valence_band_of_its_spin_eV": 0.99}, "ground_state": {"method": "r²SCAN", "program": "dft", "energy_above_hull_meV_per_atom": 67, "magnetic_order": "antiferromagnetic"}, "notes_on_the_results": {"notes": ["The gap of these bands, 0.66 eV, is well under HSE06's, 1.72, so their edges may be other states than the real ones, or have other shapes.", "The magnetic cell is twice as large as the crystal's primitive cell. That folds the bands, so the next band can be the same one, brought from another wavevector.", "The remaining notes are on the crystal's structure and ground state.", "Without a U, the gap in r²SCAN of a compound with moments on an open d shell can be several times too narrow."]}, "run_times": {"this_property": ["r²SCAN single point with band energies, 6 runs (30 atoms, 96 k-points, spin-polarised): from 15 s (bands at 1 k-point) to 2.4 min (bands at 320 k-points) on 16 vCPUs, summing to 7.9 min.", "BoltzTraP2, band interpolation and Boltzmann transport (30 atoms, 4 bands, 596 irreducible k-points): 8 s on 4 vCPUs (AMD EPYC).", "Together these used 2.1 vCPU-hours."]}}